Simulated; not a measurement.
{"formula": "SrRhAs2", "space_group": "Cmcm", "property": "plasma frequency and Fermi velocity", "method": {"name": "r²SCAN", "program": "The DFT code and BoltzTraP2 26.3.1", "known_error": "In our tests on 28 metals, its plasma frequencies missed the measured ones by 13% in the median and were mostly too high, most of all in the magnets Fe and FeSn, at 1.7 and 2.6 times the measured."}, "notes": ["BoltzTraP2 interpolated the bands from 1398 irreducible k-points. The sums over the Fermi surface are at 300 K, without spin–orbit coupling. The plasma frequency is Drude's, unscreened. All electrons are taken to have one mean free path λ, which isn't calculated. Correlations that make electrons heavier are left out."], "structure": {"cell": {"a": 4.454, "b": 16.814, "c": 4.555}, "sites": [["Sr", "4c", 0, 0.1055, 0.25], ["Rh", "4c", 0, 0.3133, 0.25], ["As", "4c", 0, 0.4584, 0.25], ["As", "4c", 0, 0.7469, 0.25]], "relaxed_in": "r²SCAN", "starting_structure": "a calculated one from the Alexandria database"}, "values": {"plasma_frequency_eV": 4.02, "rms_fermi_velocity_1e5_m_per_s": 4.94, "resistivity_times_mean_free_path_1e-16_ohm_m2": 16.9, "lowest_plasma_frequency_eV": 2.21, "highest_plasma_frequency_eV": 4.68, "resistivity_times_mean_free_path_along_best_axis_1e-16_ohm_m2": 12.5, "resistivity_times_mean_free_path_along_worst_axis_1e-16_ohm_m2": 46.4}, "ground_state": {"method": "r²SCAN", "program": "dft", "energy_above_hull_meV_per_atom": 38, "magnetic_order": "none"}, "notes_on_the_results": {"notes": ["The plasma frequency is 4.68 eV along c, 4.65 along a and 2.21 along b, with a root mean square of 4.02. On their own k-mesh, these sums have 0.54 states per eV and atom at the Fermi level.", "The resistivity times λ is 12.5 × 10⁻¹⁶ Ω m² along c, 13.1 along a and 46.4 along b, with a harmonic mean of 16.9."]}, "run_times": {"this_property": ["r²SCAN single point with band energies (8 atoms, 280 k-points, bands at 96 k-points): 21 s on 4 vCPUs (AMD EPYC).", "r²SCAN single point with band energies, 6 runs (8 atoms, 280 k-points): from 11 s (bands at 204 k-points) to 26 s (bands at 1,398 k-points) on 16 vCPUs (AMD EPYC), summing to 1.8 min.", "BoltzTraP2, band interpolation and Boltzmann transport, 4 runs (8 atoms, 5 bands): from 5 s (96 irreducible k-points) to 13 s (1,398 irreducible k-points) on 4 vCPUs (Intel Xeon), summing to 29 s.", "Together these used 32 vCPU-minutes."]}}